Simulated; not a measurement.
{"formula": "Sc4IrZn", "space_group": "F-43m", "property": "Mössbauer parameters", "of": {"nucleus": "193Ir"}, "method": {"name": "r²SCAN", "program": "dft", "known_error": "These runs use's own PAW data, which differ from the ground state's."}, "notes": ["Spin–orbit coupling is left out, which can move the gradients at and beside Ir. In our tests it moved some heavy elements' by next to nothing, and Bi's in Bi₂Se₃ by over half."], "values": {"sites": {"Ir": {"isomer_shift_mm_per_s": 2.85, "quadrupole_splitting_mm_per_s": 3.69, "Vzz_1e21_V_per_m2": 23.9, "asymmetry": 0, "Vzz_axis": "along ⟨111⟩"}}}, "structure": {"cell": {"a": 12.506}, "sites": [["Sc", "16e", 0.1085, 0.1085, 0.1085], ["Sc", "24f", 0.3127, 0, 0], ["Sc", "24g", 0.5573, 0.25, 0.25], ["Ir", "16e", 0.8946, 0.8946, 0.8946], ["Zn", "16e", 0.3293, 0.3293, 0.3293]], "relaxed_in": "r²SCAN", "starting_structure": "a guess, made by putting other elements into a known structure and scaling its cell"}, "ground_state": {"method": "r²SCAN", "program": "dft", "energy_above_hull_meV_per_atom": 54, "magnetic_order": "none"}, "notes_on_the_results": {"notes": ["The parameters are for atoms at rest. Velocities are for the γ ray of 73 keV. The splitting has the sign of eQVzz, for the ground level's tabulated quadrupole moment Q of +751 mb (Stone, IAEA, INDC(NDS)-0833, 2021).", "By Löwdin's projections in the DFT code, Ir's d orbitals hold 8.21 electrons, and dxy + dx²−y² − (dxz + dyz)/2 − dz² is 0.00, with z along the axis of Vzz. These counts move charge from anions to cations, so they compare only between sites with like neighbours, and to about 0.03 electron. A positive imbalance makes Vzz more positive, but uneven p orbitals, which aren't counted, often outweigh it.", "The isomer shift is against Ir metal, from the density at the nucleus by a straight line that is fitted to the measured shifts of 7 sites. So few sites make the known error itself unsure, and five of them are complex ions, which we calculated in salts of our own choice."]}, "run_times": {"this_property": ["r²SCAN single point with electric field gradients (24 atoms, 432 k-points): 72 s on 4 vCPUs (Intel Xeon).", "r²SCAN single point with electric field gradients on a coarser k-mesh as a check (24 atoms, 6×6×6 k-mesh): 2.3 min on 4 vCPUs (Intel Xeon).", "r²SCAN single point (24 atoms, 6×6×6 k-mesh): 42 s on 16 vCPUs (Intel Xeon).", "Together these used 25 vCPU-minutes."]}}